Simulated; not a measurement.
{"formula": "C10H13ClO2", "space_group": "P2_1", "property": "band gap under pressure", "method": {"name": "r²SCAN+rVV10, from cells of slightly less and more volume with the shape and atoms relaxed, at 0 K", "program": "dft", "known_error": "In our tests of r²SCAN on nine mostly stiff crystals without moments, the gap's dE/d ln V was on average 1.0 eV from the measured one and its dE/dP 7 meV per GPa, though a soft crystal's error per GPa can be many times that."}, "notes": ["Its molecules, chains or layers are only weakly bound to one another, so the modulus, and any slope per GPa, is rough.", "The remaining notes are on the crystal's structure and ground state.", "In a crystal of molecules, the gap in r²SCAN+rVV10 was typically 35 to 45% narrower than by G₀W₀ in our tests."], "caution": "Some of these results are doubtful; see the notes after them.", "values": {"gap_slope_with_pressure_meV_per_GPa": -68.0, "gap_slope_with_log_volume_eV": 0.83, "least_direct_gap_slope_with_log_volume_eV": 0.84, "hydrostatic_bulk_modulus_GPa": 12.3}, "structure": {"cell": {"a": 5.906, "b": 8.678, "c": 9.475, "beta": 106.32}, "sites": [["C", "2a", 0.0179, 0, 0.3369], ["C", "2a", 0.0536, 0.0901, 0.0932], ["C", "2a", 0.111, 0.585, 0.2122], ["C", "2a", 0.1429, 0.089, 0.246], ["C", "2a", 0.168, 0.1694, 0.0055], ["C", "2a", 0.311, 0.8404, 0.7023], ["C", "2a", 0.3501, 0.1698, 0.311], ["C", "2a", 0.3628, 0.2905, 0.5342], ["C", "2a", 0.375, 0.2499, 0.0743], ["C", "2a", 0.469, 0.2526, 0.2266], ["H", "2a", -0.0838, 0.3816, 0.6479], ["H", "2a", 0.1075, 0.5274, 0.9563], ["H", "2a", 0.1706, 0.4933, 0.7183], ["H", "2a", 0.0833, 0.463, 0.1843], ["H", "2a", 0.1414, 0.6006, 0.3302], ["H", "2a", 0.0445, 1.0502, 0.4458], ["H", "2a", 0.1699, 0.2947, 0.5018], ["H", "2a", 0.1701, 0.8079, 0.7503], ["H", "2a", 0.2641, 0.6267, 0.18], ["H", "2a", 0.2542, 0.8171, 0.585], ["H", "2a", 0.3377, 0.9647, 0.7191], ["H", "2a", 0.4308, 0.4007, 0.5073], ["H", "2a", 0.427, 0.2696, 0.6522], ["O", "2a", 0.094, 0.1729, 0.8568], ["O", "2a", 0.4425, 0.1652, 0.4621], ["Cl", "2a", 0.5193, 0.3498, 0.9662]], "relaxed_in": "r²SCAN+rVV10", "starting_structure": "a measured one from the Crystallography Open Database"}, "ground_state": {"method": "r²SCAN+rVV10", "program": "dft", "energy_above_hull_meV_per_atom": 197, "band_gap_eV": 3.88, "magnetic_order": "none"}, "notes_on_the_results": {"notes": ["With 2% less and more volume (steps of 0.02 in ln V), and the shape and atoms relaxed, the pressure changes by +0.27 and −0.22 GPa, which is a bulk modulus of 12.3 GPa. Each 1% of volume changes a by 0.42%, b by 0.30% and c by 0.29%, and the angles too.", "The r²SCAN+rVV10 gap changes by −17 meV when squeezed and by +16 meV when stretched, so dE/d ln V is 0.83 eV and dE/dP is −68.0 meV per GPa.", "The least direct gap changes by −17 meV when squeezed and by +16 meV when stretched, so its dE/d ln V is 0.84 eV and its dE/dP is −68.3 meV per GPa.", "A slope of under 1 eV in the volume is within the method's error, so even its sign is unsure.", "The remaining notes are on the crystal's structure and ground state.", "Its volume ends 9% smaller than in the measured structure from which it began. The calculation leaves out thermal and zero-point expansion."]}, "run_times": {"this_property": ["r²SCAN+rVV10 relaxation in a fixed cell, 9 runs (52 atoms, 84 k-points): from 31 s (1 step) to 1.7 min (10 steps) on 16 vCPUs (Intel Xeon), summing to 10 min.", "r²SCAN+rVV10 single point with band energies, 3 runs (52 atoms, 24 k-points): from 18 s (bands at 31 k-points) to 39 s (bands at 58 k-points) on 16 vCPUs (Intel Xeon), summing to 84 s.", "Together these used 3.1 vCPU-hours."]}}